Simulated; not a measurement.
{"material": "amorphous SiO₂/largely crystalline HfO₂ with an oxide layer of 75% Ta and 25% Mo", "family": "dipole layers between amorphous silica and largely crystalline hafnia", "design": {"dopant": "Mo", "codopant": "Ta", "share": 75}, "added_cations_1e14_per_cm2": {"Mo": 1.81, "Ta": 5.44}, "method": "Learned potentials made this structure. NEP89 quenched the two films, and PET-MAD relaxed them, and then, with every mass set to 25 u, melted the middle of the stack at 5000 K, held it at 3200 K for 4.5 ps, cooled it to 1400 K in 9 ps and then to 100 K, and relaxed it. r²SCAN at 500 eV (PAW, Γ point, dipole correction) then relaxed it for up to 12 steps, towards 0.12 eV/Å. Atoms tagged 0 stayed where the potentials put them, and those tagged 2 moved as one body. The undoped stacks' and crystalline oxides' values were calculated beforehand in the DFT code, with the same PAW files. A threshold shift is the vacuum step of a blank, which is the same stack with a layer of HfO₂, less this stack's.", "check_against_measurements": "This method missed its check: for six elements, differences between mean shifts were 0.32 V off, where 0.25 was allowed and predicting no change gives 0.44. That supports a large change's direction, and not its size. The other quantities are unchecked. No measured shift was compared for Mo.", "limits": "There is no silicon channel, gate metal or fixed charge, and the layer was put at the interface by hand. The potentials have no explicit long-range electrostatics. PET-MAD's energies favour large dipoles more than r²SCAN's do, so it probably exaggerates differences between layers. The slab's free faces can set its gap. The melt's height is fixed by an assumed volume for each oxide, which the added thickness mostly repeats.", "note": "This is one small glass. Its step scatters from glass to glass by 0.6 to 1.2 V, depending on the layer, so only the mean of many is a prediction. A state's shares are as the DFT code divides it among the atoms, and another division would give other shares.", "zero_of_the_shifts": "The blank only adds HfO₂ to HfO₂, which should shift nothing, yet its vacuum step lies 0.26 ± 0.05 V from that of the stack with no layer, for an unknown cause. So the zero of these shifts is unsure by about that much, and those from the blank were mostly more negative than the measured ones.", "threshold_shift_of_all_cells_V": {"mean": -0.332, "standard_error": 0.071, "cells": 123, "mean_from_the_stack_with_no_layer": -0.061}, "r2SCAN": {"vacuum_step_hafnia_less_silica_eV": -1.31, "slab_gap_eV": 2.514, "highest_filled_state_shares": {"O": 0.96, "Si": 0.0, "Hf": 0.02, "Ta": 0.02, "Mo": 0.0}, "lowest_empty_state_shares": {"O": 0.37, "Si": 0.0, "Hf": 0.04, "Ta": 0.0, "Mo": 0.59}, "threshold_shift_V": -0.392, "largest_force_left_eV_per_angstrom": 0.08, "dopants": {"Mo": {"effective_coordination_number": 4.59, "oxygen_bond_angstrom": 1.83, "share_of_its_oxygens_on_Si": 0.0, "share_of_its_oxygens_on_Hf": 0.6}, "Ta": {"effective_coordination_number": 5.01, "oxygen_bond_angstrom": 1.926, "share_of_its_oxygens_on_Si": 0.11, "share_of_its_oxygens_on_Hf": 0.63}}, "Si_O_Si_bridges": 46, "oxygens_on_one_Si": 4, "O_O_bonds": 0}, "structure_from_the_learned_potentials": {"cell_angstrom": [10.5, 10.5, 30.0], "elements": "O O O O O Si Si Si Si O Si Si O O O O O O O O Si Si O O Si Si O O O O Si O O Si Si O O Si O O Si Si Si Si O Si O O O O O O Si Si O O O Si O O O O O Si O O O O O Si O O Hf O Hf Hf Hf Hf O O O O O O O O O O O Hf O O O O O O O O O O O O O O Hf Hf Hf O O O O O Hf Hf Hf O O O O O Hf Hf Hf Hf Hf Hf O Hf O Hf Hf O O O O O Hf Hf O O Hf O O O Ta Ta O Mo O O O O Ta O O O O O O Ta O Ta O O O O O Ta O O O O Mo", "tags": "01101001111001001110010101100011110000111111101110000111000000000011100122111121112121122122212112121221121221212121121212212222112211112122211211111111111111111111111111111", "positions_angstrom": [[1.5, 6.109, 8.594], [0.245, 1.837, 11.675], [10.134, 9.905, 11.852], [9.453, 1.032, 5.267], [10.186, 7.458, 12.44], [4.208, 8.184, 6.272], [9.647, 2.476, 6.062], [9.845, 6.141, 13.285], [0.444, 8.527, 11.51], [3.886, 9.545, 10.734], [7.213, 4.255, 9.568], [3.072, 6.487, 8.461], [7.533, 4.379, 7.963], [10.024, 4.881, 12.299], [8.498, 3.562, 5.649], [2.8, 2.696, 7.586], [2.096, 1.525, 9.798], [0.896, 3.875, 10.344], [8.288, 6.225, 16.553], [9.347, 2.106, 7.625], [7.524, 4.675, 6.377], [10.003, 4.642, 10.704], [7.769, 8.031, 7.706], [2.795, 2.681, 11.976], [6.704, 9.218, 7.736], [0.188, 6.98, 8.945], [8.75, 2.887, 16.836], [3.265, 4.152, 5.502], [8.193, 6.123, 5.992], [9.105, 8.671, 5.466], [1.541, 2.504, 10.966], [5.554, 2.507, 12.367], [9.241, 0.604, 9.75], [6.61, 1.876, 11.295], [9.963, 10.041, 5.778], [0.976, 9.902, 5.259], [5.645, 8.907, 6.551], [2.952, 1.328, 8.451], [6.049, 0.446, 10.847], [4.052, 4.031, 13.873], [4.907, 6.028, 10.837], [3.624, 8.503, 11.939], [9.524, 0.832, 11.324], [4.188, 3.422, 12.415], [9.805, 5.997, 9.849], [2.338, 2.895, 6.03], [8.117, 1.497, 11.879], [3.783, 6.652, 9.865], [6.347, 5.576, 10.138], [3.351, 7.867, 7.625], [0.69, 3.065, 5.897], [9.98, 10.101, 7.401], [4.397, 5.188, 6.14], [5.036, 10.23, 9.847], [5.868, 9.068, 9.108], [0.221, 5.877, 14.612], [5.934, 4.643, 5.937], [2.359, 10.478, 5.874], [3.961, 5.355, 7.708], [3.424, 9.337, 5.452], [2.252, 0.192, 7.506], [2.692, 1.472, 5.28], [4.458, 0.77, 8.714], [8.807, 7.499, 6.599], [10.143, 7.243, 7.462], [4.354, 6.725, 5.525], [0.372, 8.289, 9.887], [8.612, 3.928, 10.335], [6.472, 2.862, 9.983], [9.003, 0.622, 8.182], [7.481, 0.161, 7.752], [2.013, 8.282, 11.881], [3.982, 4.99, 24.312], [5.132, 3.239, 24.737], [8.299, 8.468, 20.652], [4.53, 4.117, 15.763], [0.621, 3.552, 19.13], [0.341, 9.985, 19.149], [10.382, 3.248, 24.741], [9.415, 6.714, 21.003], [1.548, 6.792, 21.152], [1.635, 3.214, 20.978], [2.69, 3.246, 24.688], [4.206, 10.348, 20.738], [5.452, 4.99, 22.923], [9.505, 3.2, 20.654], [2.393, 2.636, 18.545], [5.451, 8.492, 22.92], [10.378, 10.248, 24.736], [5.786, 10.282, 19.332], [7.936, 10.246, 24.686], [7.978, 8.496, 22.729], [5.453, 1.493, 22.918], [10.296, 1.653, 18.718], [2.687, 10.243, 24.683], [2.225, 0.2, 18.743], [4.898, 5.09, 19.559], [2.731, 1.498, 22.728], [6.409, 4.972, 15.34], [2.729, 8.497, 22.724], [3.918, 2.255, 15.986], [5.129, 10.242, 24.733], [5.127, 6.74, 24.736], [9.687, 8.257, 19.17], [7.57, 4.388, 17.07], [1.317, 10.248, 23.21], [2.908, 1.46, 20.391], [7.98, 4.994, 22.731], [10.378, 6.745, 24.737], [6.9, 8.456, 19.216], [7.935, 6.749, 24.686], [6.821, 6.649, 20.908], [6.571, 3.242, 23.211], [8.359, 1.552, 20.7], [1.32, 3.249, 23.212], [1.558, 10.293, 21.077], [3.09, 5.207, 16.424], [7.982, 1.498, 22.73], [4.483, 8.51, 19.023], [7.939, 3.246, 24.688], [8.393, 4.919, 20.667], [3.98, 8.491, 24.309], [9.23, 8.495, 24.314], [3.187, 4.946, 20.686], [6.566, 6.742, 23.212], [9.233, 4.995, 24.315], [2.686, 6.747, 24.679], [3.985, 1.492, 24.312], [9.383, 10.3, 20.584], [5.702, 3.147, 19.369], [6.568, 10.244, 23.211], [0.201, 8.497, 22.924], [3.813, 9.18, 13.41], [6.918, 3.247, 21.13], [0.613, 6.807, 17.502], [7.347, 4.509, 19.021], [9.234, 1.497, 24.315], [2.993, 8.673, 20.617], [0.203, 1.501, 22.925], [2.731, 4.992, 22.726], [1.316, 6.746, 23.208], [1.866, 5.262, 19.24], [4.168, 3.062, 20.725], [0.201, 4.996, 22.922], [9.975, 1.397, 16.766], [7.215, 6.743, 15.164], [8.249, 6.312, 13.663], [5.528, 6.984, 19.394], [2.449, 7.502, 15.389], [5.768, 3.511, 17.333], [1.632, 8.326, 19.2], [8.71, 0.853, 15.306], [3.834, 8.609, 15.198], [6.052, 0.037, 14.536], [9.856, 10.144, 17.341], [1.275, 1.41, 16.243], [0.63, 4.113, 17.013], [6.888, 10.218, 21.081], [4.747, 7.257, 11.951], [2.978, 1.251, 17.209], [7.043, 1.498, 19.216], [0.413, 6.761, 19.546], [5.43, 7.584, 15.259], [6.555, 10.265, 17.232], [4.528, 1.361, 18.695], [7.926, 8.585, 15.255], [9.827, 5.17, 19.134], [1.253, 5.683, 16.241], [4.325, 4.645, 11.378], [3.565, 10.03, 16.406], [5.798, 6.5, 17.778], [4.064, 6.896, 20.799], [7.302, 10.235, 15.633]]}, "structure_after_r2SCAN": {"cell_angstrom": [10.5, 10.5, 30.0], "elements": "O O O O O Si Si Si Si O Si Si O O O O O O O O Si Si O O Si Si O O O O Si O O Si Si O O Si O O Si Si Si Si O Si O O O O O O Si Si O O O Si O O O O O Si O O O O O Si O O Hf O Hf Hf Hf Hf O O O O O O O O O O O Hf O O O O O O O O O O O O O O Hf Hf Hf O O O O O Hf Hf Hf O O O O O Hf Hf Hf Hf Hf Hf O Hf O Hf Hf O O O O O Hf Hf O O Hf O O O Ta Ta O Mo O O O O Ta O O O O O O Ta O Ta O O O O O Ta O O O O Mo", "tags": "01101001111001001110010101100011110000111111101110000111000000000011100122111121112121122122212112121221121221212121121212212222112211112122211211111111111111111111111111111", "positions_angstrom": [[1.5, 6.109, 8.594], [0.273, 1.804, 11.682], [10.125, 9.882, 11.853], [9.453, 1.032, 5.267], [10.269, 7.445, 12.498], [4.208, 8.184, 6.272], [9.647, 2.476, 6.062], [9.905, 6.135, 13.35], [0.47, 8.519, 11.529], [3.925, 9.589, 10.778], [7.215, 4.268, 9.569], [3.072, 6.487, 8.461], [7.533, 4.379, 7.963], [10.021, 4.887, 12.334], [8.498, 3.562, 5.649], [2.8, 2.696, 7.586], [2.116, 1.544, 9.807], [0.886, 3.874, 10.376], [8.346, 6.282, 16.649], [9.347, 2.106, 7.625], [7.524, 4.675, 6.377], [10.001, 4.657, 10.736], [7.769, 8.031, 7.706], [2.801, 2.715, 11.997], [6.704, 9.218, 7.736], [0.193, 6.982, 8.95], [8.802, 2.942, 16.974], [3.265, 4.152, 5.502], [8.193, 6.123, 5.992], [9.105, 8.671, 5.466], [1.554, 2.509, 10.982], [5.556, 2.464, 12.353], [9.257, 0.604, 9.748], [6.636, 1.873, 11.284], [9.963, 10.041, 5.778], [0.976, 9.902, 5.259], [5.645, 8.907, 6.551], [2.952, 1.328, 8.451], [6.121, 0.44, 10.796], [4.12, 3.967, 13.939], [4.911, 6.035, 10.847], [3.656, 8.532, 11.968], [9.538, 0.817, 11.325], [4.215, 3.409, 12.455], [9.816, 6.004, 9.866], [2.338, 2.895, 6.03], [8.14, 1.498, 11.881], [3.755, 6.611, 9.883], [6.339, 5.584, 10.119], [3.351, 7.867, 7.625], [0.69, 3.065, 5.897], [9.98, 10.101, 7.401], [4.397, 5.188, 6.14], [5.057, 10.236, 9.842], [5.856, 9.055, 9.098], [0.301, 5.846, 14.662], [5.934, 4.643, 5.937], [2.359, 10.478, 5.874], [3.961, 5.355, 7.708], [3.424, 9.337, 5.452], [2.252, 0.192, 7.506], [2.692, 1.472, 5.28], [4.458, 0.77, 8.714], [8.807, 7.499, 6.599], [10.143, 7.243, 7.462], [4.354, 6.725, 5.525], [0.386, 8.278, 9.906], [8.605, 3.956, 10.357], [6.488, 2.868, 9.98], [9.003, 0.622, 8.182], [7.481, 0.161, 7.752], [2.047, 8.32, 11.88], [4.089, 4.993, 24.43], [5.239, 3.242, 24.855], [8.393, 8.482, 20.762], [4.601, 4.11, 15.83], [0.709, 3.561, 19.237], [0.405, 9.994, 19.234], [10.489, 3.252, 24.859], [9.514, 6.722, 21.109], [1.64, 6.775, 21.26], [1.725, 3.231, 21.095], [2.797, 3.25, 24.806], [4.297, 10.372, 20.852], [5.56, 4.993, 23.041], [9.594, 3.206, 20.768], [2.465, 2.63, 18.669], [5.558, 8.495, 23.038], [10.486, 10.251, 24.854], [5.863, 10.279, 19.448], [8.044, 10.249, 24.804], [8.086, 8.499, 22.847], [5.56, 1.496, 23.036], [10.357, 1.673, 18.822], [2.794, 10.247, 24.801], [2.298, 0.198, 18.867], [4.994, 5.101, 19.718], [2.838, 1.502, 22.846], [6.463, 5.013, 15.432], [2.836, 8.5, 22.842], [3.994, 2.256, 16.093], [5.236, 10.246, 24.851], [5.234, 6.744, 24.854], [9.759, 8.264, 19.262], [7.625, 4.443, 17.184], [1.424, 10.252, 23.328], [2.979, 1.464, 20.501], [8.087, 4.998, 22.849], [10.485, 6.748, 24.855], [6.971, 8.456, 19.355], [8.042, 6.752, 24.804], [6.916, 6.646, 21.021], [6.678, 3.246, 23.329], [8.438, 1.561, 20.813], [1.428, 3.252, 23.33], [1.652, 10.298, 21.194], [3.162, 5.19, 16.498], [8.089, 1.501, 22.848], [4.558, 8.521, 19.142], [8.046, 3.249, 24.806], [8.486, 4.92, 20.776], [4.087, 8.495, 24.427], [9.337, 8.498, 24.432], [3.262, 4.947, 20.805], [6.674, 6.745, 23.33], [9.34, 4.998, 24.433], [2.793, 6.75, 24.797], [4.092, 1.495, 24.43], [9.474, 10.313, 20.684], [5.783, 3.151, 19.47], [6.675, 10.247, 23.329], [0.309, 8.5, 23.042], [3.855, 9.168, 13.456], [7.014, 3.256, 21.24], [0.716, 6.798, 17.599], [7.43, 4.52, 19.133], [9.341, 1.501, 24.433], [3.079, 8.697, 20.72], [0.31, 1.504, 23.043], [2.838, 4.995, 22.844], [1.423, 6.749, 23.326], [1.958, 5.264, 19.348], [4.253, 3.054, 20.819], [0.308, 5.0, 23.04], [10.037, 1.444, 16.879], [7.28, 6.779, 15.254], [8.322, 6.334, 13.76], [5.604, 6.98, 19.54], [2.522, 7.484, 15.457], [5.825, 3.555, 17.442], [1.706, 8.338, 19.319], [8.727, 0.913, 15.432], [3.88, 8.621, 15.259], [6.063, 0.094, 14.694], [9.893, 10.184, 17.441], [1.34, 1.418, 16.38], [0.703, 4.122, 17.101], [6.991, 10.228, 21.197], [4.775, 7.287, 11.932], [3.068, 1.246, 17.32], [7.111, 1.505, 19.339], [0.5, 6.767, 19.653], [5.484, 7.628, 15.374], [6.642, 10.251, 17.367], [4.608, 1.354, 18.766], [7.972, 8.635, 15.294], [9.912, 5.175, 19.234], [1.328, 5.684, 16.317], [4.379, 4.668, 11.467], [3.591, 10.03, 16.482], [5.882, 6.509, 17.919], [4.152, 6.912, 20.917], [7.347, 10.268, 15.748]]}, "run_times": ["melt and quench of 2 cells with the learned potential PET-MAD, 64 runs (173 atoms): 2,261 to 5,002 s each on 4 vCPUs (AMD EPYC, Intel Xeon).", "r²SCAN relaxation, 128 runs (173 atoms): 143 to 1,154 s each on 16 vCPUs (AMD EPYC, Intel Xeon).", "HSE06 single point, 4 runs (173 atoms): 465 to 1,065 s each on 16 vCPUs (AMD EPYC, Intel Xeon)."]}